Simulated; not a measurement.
{"formula": "La2YPdPt2Sn3", "space_group": "Amm2", "property": "orbital make-up of the electronic states", "method": {"name": "r²SCAN, with Löwdin's projections of the states", "program": "our DFT code", "known_error": "In our tests on 61 crystals, our DFT code and VASP agreed within 0.05 eV on a centre and 1 point on a share nine times in ten, but another choice of orbitals often changes a share by 10 to 60% of itself, and typically moves a centre by 0.1 eV, or by 0.3 for an early metal's d and 0.7 for a metal's p."}, "notes": ["Our DFT code projects the states on free atoms' orbitals, made orthogonal by Löwdin's method, and our own script averages over energy, so counts and shares are approximate.", "A shell's centre is the mean energy of the middle 80% of its filled states, over all its element's atoms, and its marks are the means around their 10% and 90% points. Its count includes its share of the bonds, so a formally empty shell has one too.", "Energies are from the Fermi level, and states are counted down to −12 eV, or −17 for La 5d, Y 4d, Sn 5s and Sn 5p. A shell may have gaps between its marks, so its centre is a mean and needn't be a level. Weight in a distant band can pull a mark far out, and the centre too.", "Densities of states are of both spins, and are converged to about 5%, except beside narrow peaks and in dips. Those at the Fermi level are averaged over about 0.1 eV, so beside a steep edge they take in its tail.", "The rest of the states lies in shells that aren't named, such as most elements' outer s, or in no orbital, as between the atoms. Most metals' empty p shells aren't projected on, so their neighbours' counts and shares take in part of that weight.", "The d shells of La and Y are wide enough to take in part of the neighbours' states, so their weight in the filled states and at the Fermi level can be too high.", "The f shell of La is empty in the free atom, so its count is mixed in from other states, and its weight in the filled states and at the Fermi level depends much on the projection.", "These states are calculated without spin–orbit coupling, which would split Pt 5d and Sn 5p."], "structure": {"cell": {"a": 4.15, "b": 13.218, "c": 7.629}, "sites": [["La", "4d", 0, 0.2072, 0], ["Y", "2a", 0, 0, 0.381], ["Pd", "2a", 0, 0, 0.7842], ["Pt", "4e", 0.5, 0.1612, 0.2936], ["Sn", "2b", 0.5, 0, 0.045], ["Sn", "4e", 0.5, 0.1227, 0.6628]], "relaxed_in": "r²SCAN", "starting_structure": "a calculated one from the Open Quantum Materials Database"}, "values": {"filled_shells": {"La 5d": {"electrons_per_atom": 2.2, "centre_eV": -2.78, "lower_mark_eV": -6.4, "upper_mark_eV": -0.5}, "La 4f": {"electrons_per_atom": 0.2, "centre_eV": -2.2, "lower_mark_eV": -4.3, "upper_mark_eV": -0.5}, "Y 4d": {"electrons_per_atom": 1.9, "centre_eV": -2.8, "lower_mark_eV": -6.4, "upper_mark_eV": -0.5}, "Pd 4d": {"electrons_per_atom": 9.2, "centre_eV": -3.77, "lower_mark_eV": -4.9, "upper_mark_eV": -2.5}, "Pt 5d": {"electrons_per_atom": 9.0, "centre_eV": -3.55, "lower_mark_eV": -4.4, "upper_mark_eV": -2.4}, "Sn 5s": {"electrons_per_atom": 1.4, "centre_eV": -7.75, "lower_mark_eV": -9.5, "upper_mark_eV": -2.9}, "Sn 5p": {"electrons_per_atom": 2.8, "centre_eV": -2.92, "lower_mark_eV": -5.5, "upper_mark_eV": -0.7}}, "states_at_the_fermi_level_per_eV_per_atom": 0.33, "mean_states_per_eV_per_atom_in_ranges_from_the_fermi_level": {"−1.5 to 0 eV": 0.49, "−0.3 to 0 eV": 0.29, "0 to 0.3 eV": 0.38, "0 to 1.5 eV": 0.55}, "shares_at_the_fermi_level_percent": {"La 5d": 26, "Sn 5p": 21, "Y 4d": 13, "Pt 5d": 9, "Pd 4d": 6, "Sn 5s": 5, "La 4f": 3, "the rest": 18}, "states_at_the_fermi_level_per_eV_per_atom_of_its_element": {"La 5d": 0.39, "La 4f": 0.045, "Y 4d": 0.37, "Pd 4d": 0.17, "Pt 5d": 0.13, "Sn 5s": 0.049, "Sn 5p": 0.21}}, "ground_state": {"method": "r²SCAN", "program": "our DFT code", "energy_above_hull_meV_per_atom": 12, "magnetic_order": "none"}, "notes_on_the_results": {"notes": ["Within 1.5 eV of the Fermi level the density of states, per eV and atom and averaged over about 0.1 eV, is highest (0.81) at the upper end of that range. Within 1.5 eV of the Fermi level it is lowest (0.27) at −0.25 eV."]}, "run_times": {"this_property": ["Our DFT code, r²SCAN single point with density of states (9 atoms, 324 k-points, 1,600-point k-mesh for the density of states): 57 s on 16 vCPUs (AMD EPYC)."]}}